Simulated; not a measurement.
{"formula": "SrAg2ZnGa", "space_group": "Imm2", "property": "plasma frequency and Fermi velocity", "method": {"name": "r²SCAN", "program": "The DFT code and BoltzTraP2 26.3.1", "known_error": "In our tests on 28 metals, its plasma frequencies missed the measured ones by 13% in the median and were mostly too high, most of all in the magnets Fe and FeSn, at 1.7 and 2.6 times the measured."}, "notes": ["BoltzTraP2 interpolated the bands from 787 irreducible k-points. The sums over the Fermi surface are at 300 K, without spin–orbit coupling. The plasma frequency is Drude's, unscreened. All electrons are taken to have one mean free path λ, which isn't calculated. Correlations that make electrons heavier are left out."], "values": {"plasma_frequency_eV": 5.42, "rms_fermi_velocity_1e5_m_per_s": 7.98, "resistivity_times_mean_free_path_1e-16_ohm_m2": 14.0, "lowest_plasma_frequency_eV": 4.29, "highest_plasma_frequency_eV": 5.99, "resistivity_times_mean_free_path_along_best_axis_1e-16_ohm_m2": 11.4, "resistivity_times_mean_free_path_along_worst_axis_1e-16_ohm_m2": 23.5}, "structure": {"cell": {"a": 4.473, "b": 4.478, "c": 10.904}, "sites": [["Sr", "2a", 0, 0, 0], ["Ag", "2a", 0, 0, 0.387], ["Ag", "2b", 0, 0.5, 0.242], ["Zn", "2a", 0, 0, 0.6243], ["Ga", "2b", 0, 0.5, 0.7481]], "relaxed_in": "r²SCAN", "starting_structure": "a calculated one from the Alexandria database"}, "ground_state": {"method": "r²SCAN", "program": "dft", "energy_above_hull_meV_per_atom": 69, "magnetic_order": "none"}, "notes_on_the_results": {"notes": ["The plasma frequency is 5.99 eV along a, 5.83 along b and 4.29 along c, with a root mean square of 5.42. On their own k-mesh, these sums have 0.39 states per eV and atom at the Fermi level.", "The resistivity times λ is 11.4 × 10⁻¹⁶ Ω m² along a, 11.8 along b and 23.5 along c, with a harmonic mean of 14.0."]}, "run_times": {"this_property": ["r²SCAN single point with band energies, 4 runs (5 atoms, 392 k-points): from 22 s (bands at 152 k-points) to 39 s (bands at 320 k-points) on 4 vCPUs, summing to 2.3 min.", "r²SCAN single point with band energies (5 atoms, 392 k-points, bands at 787 k-points): 21 s on 16 vCPUs (AMD EPYC).", "BoltzTraP2, band interpolation and Boltzmann transport, 3 runs (5 atoms, 5 bands): from 10 s (322 irreducible k-points) to 14 s (787 irreducible k-points) on 4 vCPUs (AMD EPYC), summing to 35 s.", "Together these used 17 vCPU-minutes."]}}